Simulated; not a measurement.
{"formula": "Cr2CoIr", "space_group": "P4/mmm", "property": "electric field gradients and quadrupole couplings", "method": {"name": "r²SCAN", "program": "dft", "known_error": "These runs use the DFT code's usual PAW data, as the ground state did."}, "notes": ["The gradients are for atoms at rest. Vzz is the tensor's principal value of largest size. A coupling is the size of eQVzz/h, for the isotope's tabulated quadrupole moment Q (Stone, IAEA, INDC(NDS)-0833, 2021).", "Spin–orbit coupling is left out, which can move the gradients at and beside Ir. In our tests it moved some heavy elements' by next to nothing, and Bi's in Bi₂Se₃ by over half.", "The remaining notes are on the crystal's structure and ground state.", "r²SCAN puts the magnetic metals Cr, Fe and Co too low in energy beside many of their compounds, so one that has been made can seem unstable, most of all where that element is among its competing phases.", "r²SCAN can give a metal moments that are too large, or that the real one lacks, and can choose the wrong order.", "r²SCAN's large moments on Cr made several metals' volumes over 5% too large in our tests."], "caution": "Some of these results are doubtful; see the notes after them.", "structure": {"cell": {"a": 3.656, "c": 3.801}, "sites": [["Cr", "2e", 0, 0.5, 0.5], ["Co", "1a", 0, 0, 0], ["Ir", "1c", 0.5, 0.5, 0]], "relaxed_in": "r²SCAN", "starting_structure": "a calculated one from the Alexandria database"}, "values": {"sites": {"Cr": {"Vzz_1e21_V_per_m2": 1.76, "asymmetry": 0.87, "isotope": "53Cr", "quadrupole_coupling_size_MHz": 6.4, "highest_NQR_line_MHz": 3.58}, "Co": {"Vzz_1e21_V_per_m2": 4.39, "asymmetry": 0.18, "isotope": "59Co", "quadrupole_coupling_size_MHz": 44.6, "highest_NQR_line_MHz": 9.53}, "Ir": {"Vzz_1e21_V_per_m2": 4.41, "asymmetry": 0.97, "Vzz_axis": "at right angles to c", "isotope": "191Ir", "quadrupole_coupling_size_MHz": 87.1, "highest_NQR_line_MHz": 49.9}}}, "ground_state": {"method": "r²SCAN", "program": "dft", "energy_above_hull_meV_per_atom": 105, "magnetic_order": "ferrimagnetic"}, "notes_on_the_results": {"notes": ["By Löwdin's projections in the DFT code, Ir's d orbitals hold 8.00 electrons, and dxy + dx²−y² − (dxz + dyz)/2 − dz² is +0.01, with z along the axis of Vzz. These counts move charge from anions to cations, so they compare only between sites with like neighbours, and to about 0.03 electron. A positive imbalance makes Vzz more positive, but uneven p orbitals, which aren't counted, often outweigh it.", "The gradient at Ir is less sure than the known error says.", "At Cr and Co, a coarser mesh of k-points may change the gradient by up to a quarter, or by 0.04 × 10²¹ V/m² where it is small.", "The gradients are those of the magnetic state, whose order, uneven filling of the orbitals or slight distortion can give a site a gradient or an asymmetry that the structure's symmetry forbids. Where it makes a site's atoms differ, the largest is given. Vzz runs from +1.55 to +1.76 at Cr. An NQR line leaves out the hyperfine field of that order, which would split it.", "Where the asymmetry is near 1, Vzz's sign and axis say little.", "The remaining notes are on the crystal's structure and ground state.", "In its magnetic order, a distortion strains the crystal by up to 1.4%, which is averaged out in the structure that is given."]}, "run_times": {"this_property": ["r²SCAN single point with electric field gradients (4 atoms, 19,404 k-points, spin-polarised): 91 s on 16 vCPUs (Intel Xeon).", "r²SCAN single point with electric field gradients on a coarser k-mesh as a check (4 atoms, 7,680 k-points, spin-polarised): 82 s on 16 vCPUs (Intel Xeon).", "r²SCAN single point (4 atoms, 4,056 k-points, spin-polarised): 64 s on 16 vCPUs (AMD EPYC).", "Together these used 63 vCPU-minutes."]}}